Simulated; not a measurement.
{"formula": "Cs2KRhH6", "space_group": "Fm-3m", "property": "orbital make-up of the electronic states", "method": {"name": "r²SCAN, with Löwdin's projections of the states", "program": "our DFT code", "known_error": "In our tests on 61 crystals, our DFT code and VASP agreed within 0.05 eV on a centre and 1 point on a share nine times in ten, but another choice of orbitals often changes a share by 10 to 60% of itself, and typically moves a centre by 0.1 eV, or by 0.3 for an early metal's d and 0.7 for a metal's p."}, "notes": ["Our DFT code projects the states on free atoms' orbitals, made orthogonal by Löwdin's method, and our own script averages over energy, so counts and shares are approximate.", "A shell's centre is the mean energy of the middle 80% of its filled states, over all its element's atoms, and its marks are the means around their 10% and 90% points. Its count includes its share of the bonds, so a formally empty shell has one too.", "Energies are from the valence-band top, and states are counted down to −12 eV, or −17 for Cs 5p and K 3p. A shell may have gaps between its marks, so its centre is a mean and needn't be a level. Weight in a distant band can pull a mark far out, and the centre too.", "The shares of the highest filled and the lowest empty state are means over any states that are degenerate with them. Those within 0.3 eV can differ, since a flatter band nearby can outweigh that state.", "The empty d shell of Cs isn't projected on, so the other atoms' shares take in part of that weight.", "These states are calculated without spin–orbit coupling, which would split Cs 5p.", "The remaining notes are on the crystal's structure and ground state.", "The gap in r²SCAN is typically 20 to 30% too narrow, by our tests."], "caution": "Some of these results are doubtful; see the notes after them.", "structure": {"cell": {"a": 8.846}, "sites": [["Cs", "8c", 0.25, 0.25, 0.25], ["K", "4a", 0, 0, 0], ["Rh", "4b", 0.5, 0.5, 0.5], ["H", "24e", 0.3103, 0, 0]], "relaxed_in": "r²SCAN", "starting_structure": "a calculated one from the Alexandria database"}, "values": {"filled_shells": {"Cs 5p": {"electrons_per_atom": 6.0, "centre_eV": -7.8, "lower_mark_eV": -8.1, "upper_mark_eV": -7.2}, "K 3p": {"electrons_per_atom": 6.0, "centre_eV": -14.25, "lower_mark_eV": -14.3, "upper_mark_eV": -14.2}, "Rh 4d": {"electrons_per_atom": 8.3, "centre_eV": -0.86, "lower_mark_eV": -3.4, "upper_mark_eV": 0.0}, "H 1s": {"electrons_per_atom": 1.3, "centre_eV": -1.85, "lower_mark_eV": -4.0, "upper_mark_eV": -0.8}}, "shares_within_0.3_eV_of_the_valence_band_top_percent": {"Rh 4d": 97, "H 1s": 1, "the rest": 2}, "shares_within_0.3_eV_of_the_conduction_band_bottom_percent": {"Rh 4d": 23, "H 1s": 19, "the rest": 58}, "shares_of_the_highest_filled_state_percent": {"Rh 4d": 99, "the rest": 1}, "shares_of_the_lowest_empty_state_percent": {"Rh 4d": 24, "H 1s": 17, "the rest": 59}}, "ground_state": {"method": "r²SCAN", "program": "our DFT code", "energy_above_hull_meV_per_atom": 6, "magnetic_order": "none"}, "notes_on_the_results": {"notes": ["The highest energy at which Cs 5p holds most of the states is −7.43 eV, and the next band begins 3.00 eV above that. The highest energy at which K 3p holds most of the states is −14.23 eV, and the next band begins 5.85 eV above that.", "The rest of the states lies in shells that aren't named, such as most elements' outer s, or in no orbital, as between the atoms. At the conduction-band bottom it is so large that the named shells are a poor description. Most metals' empty p shells aren't projected on, so their neighbours' counts and shares take in part of that weight."]}, "run_times": {"this_property": ["Our DFT code, r²SCAN single point with density of states (10 atoms, 5×5×5 k-mesh, 11×11×11 k-mesh for the density of states): 4 s on 16 vCPUs (AMD EPYC)."]}}